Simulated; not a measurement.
{"formula": "GaP", "space_group": "F-43m", "property": "an insulator's gap by self-consistent GW, the same whatever the starting functional", "method": {"name": "QSGW, starting from the crystal as relaxed in r²SCAN", "program": "VASP 6.6.1; our DFT code", "as_run": ["QSGW, by VASP on top of our DFT code's G₀W₀, on the structure that r²SCAN relaxed in our DFT code, without spin–orbit coupling or phonons. Starting from HSE06, the levels and orbitals are iterated in both G and the screening."], "by_quantity": ["band gap, least direct gap: QSGW"], "in_general": "Quasiparticle self-consistent GW iterates the levels and orbitals until they reproduce themselves, so it doesn't depend on the starting functional. Its screening lacks the attraction between electrons and holes and is too weak, so its gaps were 0.55 eV wider than measured ones on average over 154 crystals (Großmann and colleagues, 2025). Spin–orbit coupling and phonons, which both narrow gaps, are left out. Our DFT code calculates the first step and VASP the further cycles. Our own scripts extrapolate the first step in plane waves and k-points, add the cycles' change, corrected for their coarse mesh, and interpolate onto denser bands."}, "notes": ["QSGW, by VASP on top of our DFT code's G₀W₀, on the structure that r²SCAN relaxed in our DFT code, without spin–orbit coupling or phonons. Starting from HSE06, the levels and orbitals are iterated in both G and the screening."], "values": {"band_gap_by_QSGW_in_eV": 2.69, "least_direct_gap_by_QSGW_in_eV": 3.1}, "structure": {"cell": {"a": 5.451}, "sites": [["Ga", "4a", 0, 0, 0], ["P", "4c", 0.25, 0.25, 0.25]], "relaxed_in": "r²SCAN", "starting_structure": "a measured one from the Crystallography Open Database"}, "notes_on_the_results": {"notes": ["Band gap by QSGW: 2.69 eV, indirect, from Γ to a point near k = (0.88, 0, 0). The least direct gap is 3.10 eV, at Γ. Here k is in the reciprocal axes of the conventional cell.", "Between the two edge states HSE06 gives a gap of 2.24 eV, one step of GW from it gives 2.61 and QSGW gives 2.69."], "on_the_method": {"caveats": ["The numerical error is about ±0.11 eV, its largest part from the first step's extrapolations."], "uncertainty_of_the_calculation": {"band gap": "0.11 eV"}}}, "run_times": {"this_calculation": ["Our DFT code, G₀W₀@HSE06 quasiparticle energies with their ground state, 2 runs (2 atoms, 101 bands, 100 eV screening cutoff): 15 s (4×4×4 k-mesh) and 27 s (128 k-points) on 4 vCPUs (Intel Xeon).", "Our DFT code, G₀W₀@r²SCAN quasiparticle energies with their ground state, 4 runs (2 atoms, 2×2×2 k-mesh): from 2 s (101 bands, 100 eV screening cutoff) to 1.8 min (1,365 bands, 600 eV screening cutoff) on 4 vCPUs (Intel Xeon), summing to 2.8 min.", "Our DFT code, r²SCAN single point with band energies (2 atoms, 6×6×6 k-mesh, bands at 9 k-points): 1 s on 4 vCPUs (Intel Xeon)."]}}